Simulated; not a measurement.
{"material": "amorphous SiO₂/largely crystalline HfO₂ with an oxide layer of 75% Nb and 25% Lu", "family": "dipole layers between amorphous silica and largely crystalline hafnia", "design": {"dopant": "Lu", "codopant": "Nb", "share": 75}, "added_cations_1e14_per_cm2": {"Lu": 1.81, "Nb": 5.44}, "method": "Learned potentials made this structure. NEP89 quenched the two films, and PET-MAD relaxed them, and then, with every mass set to 25 u, melted the middle of the stack at 5000 K, held it at 3200 K for 4.5 ps, cooled it to 1400 K in 9 ps and then to 100 K, and relaxed it. r²SCAN at 500 eV (PAW, Γ point, dipole correction) then relaxed it for up to 12 steps, towards 0.12 eV/Å. Atoms tagged 0 stayed where the potentials put them, and those tagged 2 moved as one body. The undoped stacks' and crystalline oxides' values were calculated beforehand in the DFT code, with the same PAW files. A threshold shift is the vacuum step of a blank, which is the same stack with a layer of HfO₂, less this stack's.", "check_against_measurements": "This method missed its check: for six elements, differences between mean shifts were 0.32 V off, where 0.25 was allowed and predicting no change gives 0.44. That supports a large change's direction, and not its size. The other quantities are unchecked. No measured shift was compared for Lu. No measured shift was compared for Nb.", "limits": "There is no silicon channel, gate metal or fixed charge, and the layer was put at the interface by hand. The potentials have no explicit long-range electrostatics. PET-MAD's energies favour large dipoles more than r²SCAN's do, so it probably exaggerates differences between layers. The slab's free faces can set its gap. The melt's height is fixed by an assumed volume for each oxide, which the added thickness mostly repeats.", "note": "This is one small glass. Its step scatters from glass to glass by 0.6 to 1.2 V, depending on the layer, so only the mean of many is a prediction. A state's shares are as the DFT code divides it among the atoms, and another division would give other shares.", "zero_of_the_shifts": "The blank only adds HfO₂ to HfO₂, which should shift nothing, yet its vacuum step lies 0.26 ± 0.05 V from that of the stack with no layer, for an unknown cause. So the zero of these shifts is unsure by about that much, and those from the blank were mostly more negative than the measured ones. This layer's mean shift is negative from the blank and positive from the stack with no layer, so the calculation doesn't show which way it moves a threshold.", "threshold_shift_of_all_cells_V": {"mean": -0.07, "standard_error": 0.066, "cells": 128, "mean_from_the_stack_with_no_layer": 0.194}, "r2SCAN": {"vacuum_step_hafnia_less_silica_eV": -2.804, "slab_gap_eV": 2.364, "highest_filled_state_shares": {"O": 0.93, "Si": 0.03, "Hf": 0.0, "Lu": 0.04, "Nb": 0.0}, "lowest_empty_state_shares": {"O": 0.32, "Si": 0.0, "Hf": 0.04, "Lu": 0.0, "Nb": 0.64}, "threshold_shift_V": 1.164, "largest_force_left_eV_per_angstrom": 0.381, "dopants": {"Lu": {"effective_coordination_number": 4.42, "oxygen_bond_angstrom": 2.183, "share_of_its_oxygens_on_Si": 0.44, "share_of_its_oxygens_on_Hf": 0.44}, "Nb": {"effective_coordination_number": 4.55, "oxygen_bond_angstrom": 1.933, "share_of_its_oxygens_on_Si": 0.14, "share_of_its_oxygens_on_Hf": 0.82}}, "Si_O_Si_bridges": 44, "oxygens_on_one_Si": 8, "O_O_bonds": 0}, "HSE06_on_that_structure": {"vacuum_step_hafnia_less_silica_eV": -3.017, "slab_gap_eV": 3.46}, "structure_from_the_learned_potentials": {"cell_angstrom": [10.5, 10.5, 30.0], "elements": "O O Si O Si O Si O O O O Si O Si O O Si O O O O O O Si O O O O Si O O O Si Si Si O O Si O O Si O Si O O Si Si O O Si O Si Si O Si Si O O O O O O O O O O O Si O O Si Si O O Hf Hf O O O Hf Hf O O O O Hf Hf O Hf O Hf Hf O O O O O O O Hf Hf O O O O O O O O O Hf Hf O O O Hf Hf O O Hf O Hf O O O O Hf O Hf Hf O Hf Hf O O O O O Hf O Hf O O O Lu O Lu O Nb O O Nb Nb O O Nb Nb O Nb O O O O O O O O O O O", "tags": "00001100111011010101000000110000100001011011001110101111010001100100101011122122111212212221211121221111211112211212122221222111222112221212122111111111111111111111111111", "positions_angstrom": [[2.664, 7.051, 7.642], [5.564, 3.476, 8.114], [6.219, 0.589, 7.144], [2.446, 10.055, 9.054], [4.625, 5.106, 13.236], [6.885, 10.436, 10.463], [6.163, 3.412, 6.613], [1.375, 8.033, 5.61], [4.913, 1.049, 11.878], [6.721, 6.868, 10.237], [9.762, 8.273, 12.145], [8.824, 4.387, 7.431], [5.135, 6.207, 12.168], [5.272, 2.631, 11.576], [7.292, 1.156, 8.256], [0.793, 6.014, 11.704], [5.41, 6.345, 6.12], [4.082, 7.143, 9.965], [6.736, 7.254, 5.81], [0.178, 10.413, 10.133], [0.376, 8.959, 7.861], [8.032, 5.595, 8.111], [9.531, 3.603, 8.672], [0.558, 3.048, 8.694], [3.46, 4.846, 8.692], [6.916, 9.828, 6.409], [8.263, 5.621, 14.756], [6.621, 2.533, 10.668], [0.179, 8.973, 6.263], [4.008, 6.889, 5.426], [3.392, 2.081, 8.714], [5.607, 4.732, 5.796], [1.466, 5.742, 13.144], [7.649, 8.38, 6.601], [3.836, 6.4, 8.569], [9.908, 4.815, 6.291], [5.872, 1.86, 6.147], [10.371, 1.323, 10.866], [5.21, 6.528, 7.718], [1.115, 8.025, 10.178], [9.746, 5.022, 15.207], [7.77, 8.082, 8.212], [5.34, 7.278, 10.984], [9.339, 6.753, 10.027], [9.162, 8.438, 5.964], [3.307, 0.58, 8.091], [7.969, 6.816, 9.193], [4.851, 8.716, 18.778], [0.385, 4.898, 14.029], [0.934, 4.253, 6.185], [10.26, 1.02, 12.43], [4.21, 3.451, 8.978], [7.43, 1.351, 9.87], [5.232, 3.609, 12.893], [1.018, 9.359, 9.29], [5.942, 10.258, 11.763], [0.987, 2.714, 5.564], [4.288, 3.44, 10.589], [1.383, 4.032, 7.715], [1.86, 5.415, 5.552], [4.829, 0.07, 7.84], [0.816, 2.575, 10.251], [8.911, 1.671, 10.284], [2.594, 0.757, 6.636], [7.766, 3.491, 6.632], [9.464, 3.611, 15.882], [0.278, 0.039, 5.756], [2.464, 6.873, 6.022], [6.904, 10.318, 13.065], [0.528, 1.597, 7.945], [10.461, 7.31, 11.086], [1.073, 1.298, 6.415], [4.458, 4.289, 18.74], [7.183, 7.059, 17.045], [3.635, 5.122, 20.439], [2.476, 8.687, 24.154], [1.006, 8.69, 22.76], [8.195, 0.431, 15.36], [8.976, 8.698, 22.553], [2.478, 1.685, 24.153], [3.805, 8.13, 16.935], [7.438, 1.34, 19.317], [1.602, 3.776, 17.28], [1.33, 10.438, 24.574], [2.661, 6.617, 16.209], [2.477, 5.183, 24.151], [10.394, 3.436, 23.038], [6.47, 2.666, 17.212], [7.731, 5.188, 24.138], [3.775, 6.936, 24.523], [5.14, 6.937, 23.048], [9.031, 1.874, 20.442], [3.774, 10.436, 24.529], [7.651, 3.404, 20.727], [10.221, 6.965, 20.967], [7.757, 6.93, 20.53], [8.977, 1.687, 22.556], [3.194, 0.576, 17.183], [1.009, 5.186, 22.755], [5.138, 10.437, 23.05], [6.202, 3.27, 19.224], [2.322, 6.978, 20.864], [4.921, 10.355, 20.894], [2.352, 8.29, 18.706], [3.722, 8.691, 22.568], [4.934, 6.838, 20.679], [0.114, 0.476, 17.389], [2.313, 3.539, 20.515], [4.891, 3.411, 20.957], [6.252, 8.688, 22.754], [5.141, 3.436, 23.047], [6.478, 10.017, 15.09], [10.208, 3.5, 20.947], [6.254, 1.685, 22.761], [10.266, 5.352, 19.063], [10.396, 6.937, 23.036], [9.008, 8.629, 20.398], [9.027, 6.94, 24.506], [6.584, 10.435, 24.572], [7.729, 8.688, 24.139], [8.98, 5.189, 22.553], [6.368, 7.041, 18.941], [1.33, 3.437, 24.574], [9.026, 10.44, 24.516], [3.726, 1.684, 22.567], [9.785, 10.488, 20.829], [6.014, 10.434, 19.078], [7.1, 5.099, 18.99], [7.732, 1.686, 24.143], [10.392, 10.44, 23.04], [3.774, 3.433, 24.523], [3.574, 8.632, 20.427], [3.324, 1.698, 20.428], [6.254, 5.188, 22.753], [6.585, 3.441, 24.569], [1.333, 6.934, 24.569], [7.398, 8.976, 19.256], [9.025, 3.439, 24.509], [3.364, 4.955, 17.101], [3.726, 5.183, 22.567], [8.694, 5.135, 20.429], [1.008, 1.688, 22.758], [6.586, 6.939, 24.567], [2.449, 10.31, 20.134], [9.186, 9.913, 13.286], [5.115, 1.068, 14.956], [8.782, 1.899, 16.745], [5.3, 5.626, 14.654], [0.987, 6.934, 19.455], [1.94, 9.058, 16.427], [4.733, 1.653, 18.957], [0.939, 3.585, 18.945], [0.876, 7.771, 15.448], [3.973, 3.34, 16.108], [5.277, 8.782, 11.612], [6.83, 6.76, 15.261], [1.66, 10.419, 18.065], [2.971, 5.094, 13.224], [4.807, 1.759, 16.606], [10.208, 8.999, 14.927], [7.488, 8.25, 14.442], [5.979, 0.028, 17.104], [1.598, 7.251, 13.812], [5.197, 8.384, 15.568], [4.705, 6.478, 17.691], [2.251, 5.502, 18.868], [10.345, 8.366, 18.893], [1.709, 1.746, 19.055], [9.743, 2.661, 18.65], [10.353, 6.295, 16.12]]}, "structure_after_r2SCAN": {"cell_angstrom": [10.5, 10.5, 30.0], "elements": "O O Si O Si O Si O O O O Si O Si O O Si O O O O O O Si O O O O Si O O O Si Si Si O O Si O O Si O Si O O Si Si O O Si O Si Si O Si Si O O O O O O O O O O O Si O O Si Si O O Hf Hf O O O Hf Hf O O O O Hf Hf O Hf O Hf Hf O O O O O O O Hf Hf O O O O O O O O O Hf Hf O O O Hf Hf O O Hf O Hf O O O O Hf O Hf Hf O Hf Hf O O O O O Hf O Hf O O O Lu O Lu O Nb O O Nb Nb O O Nb Nb O Nb O O O O O O O O O O O", "tags": "00001100111011010101000000110000100001011011001110101111010001100100101011122122111212212221211121221111211112211212122221222111222112221212122111111111111111111111111111", "positions_angstrom": [[2.664, 7.051, 7.642], [5.564, 3.476, 8.114], [6.219, 0.589, 7.144], [2.446, 10.055, 9.054], [4.656, 4.952, 13.232], [6.937, 10.362, 10.373], [6.163, 3.412, 6.613], [1.375, 8.033, 5.61], [5.062, 0.954, 11.892], [6.772, 6.809, 10.276], [9.963, 8.11, 12.136], [8.824, 4.387, 7.431], [5.205, 6.155, 12.285], [5.356, 2.544, 11.547], [7.292, 1.156, 8.256], [0.9, 5.862, 11.562], [5.41, 6.345, 6.12], [4.13, 7.055, 10.015], [6.736, 7.254, 5.81], [0.207, 10.335, 10.171], [0.376, 8.959, 7.861], [8.032, 5.595, 8.111], [9.531, 3.603, 8.672], [0.558, 3.048, 8.694], [3.46, 4.846, 8.692], [6.916, 9.828, 6.409], [8.267, 5.338, 14.808], [6.701, 2.477, 10.65], [0.179, 8.973, 6.263], [4.008, 6.889, 5.426], [3.392, 2.081, 8.714], [5.607, 4.732, 5.796], [1.516, 5.515, 13.008], [7.649, 8.38, 6.601], [3.836, 6.4, 8.569], [9.908, 4.815, 6.291], [5.872, 1.86, 6.147], [10.466, 1.298, 10.839], [5.21, 6.528, 7.718], [1.205, 7.947, 10.109], [9.827, 4.807, 15.098], [7.77, 8.082, 8.212], [5.391, 7.192, 11.032], [9.386, 6.728, 9.979], [9.162, 8.438, 5.964], [3.307, 0.58, 8.091], [7.989, 6.809, 9.185], [5.405, 8.504, 18.594], [0.363, 4.701, 13.828], [0.934, 4.253, 6.185], [10.481, 1.038, 12.413], [4.21, 3.451, 8.978], [7.499, 1.297, 9.849], [5.342, 3.505, 12.876], [1.047, 9.315, 9.279], [6.082, 10.163, 11.716], [0.987, 2.714, 5.564], [4.356, 3.376, 10.591], [1.383, 4.032, 7.715], [1.86, 5.415, 5.552], [4.829, 0.07, 7.84], [0.865, 2.567, 10.232], [8.976, 1.592, 10.304], [2.594, 0.757, 6.636], [7.766, 3.491, 6.632], [9.681, 3.397, 15.814], [0.278, 0.039, 5.756], [2.464, 6.873, 6.022], [7.185, 10.172, 12.92], [0.528, 1.597, 7.945], [10.575, 7.186, 11.0], [1.073, 1.298, 6.415], [5.05, 4.231, 18.463], [7.742, 7.133, 16.906], [4.166, 4.889, 20.195], [2.991, 8.466, 23.928], [1.52, 8.469, 22.534], [8.592, 0.18, 15.161], [9.491, 8.477, 22.327], [2.993, 1.464, 23.927], [4.132, 8.135, 16.788], [7.994, 1.156, 19.026], [2.073, 3.737, 16.964], [1.845, 10.218, 24.348], [2.942, 6.56, 16.181], [2.992, 4.962, 23.925], [10.908, 3.216, 22.812], [6.872, 2.451, 16.991], [8.245, 4.968, 23.912], [4.29, 6.715, 24.298], [5.655, 6.717, 22.822], [9.568, 1.677, 20.197], [4.288, 10.215, 24.303], [8.183, 3.199, 20.456], [10.744, 6.731, 20.741], [8.314, 6.726, 20.287], [9.492, 1.467, 22.33], [3.834, -0.085, 17.126], [1.523, 4.965, 22.529], [5.652, 10.216, 22.825], [6.71, 3.118, 18.942], [2.833, 6.728, 20.71], [5.417, 10.156, 20.677], [2.935, 8.048, 18.596], [4.237, 8.47, 22.342], [5.434, 6.627, 20.456], [0.395, 0.166, 17.455], [2.834, 3.294, 20.186], [5.401, 3.207, 20.708], [6.767, 8.468, 22.529], [5.656, 3.216, 22.822], [6.856, 9.777, 14.893], [10.73, 3.274, 20.731], [6.769, 1.465, 22.535], [10.854, 5.136, 18.853], [10.91, 6.717, 22.811], [9.575, 8.425, 20.18], [9.542, 6.72, 24.28], [7.099, 10.214, 24.347], [8.244, 8.468, 23.914], [9.495, 4.969, 22.327], [6.91, 6.879, 18.719], [1.845, 3.217, 24.349], [9.54, 10.219, 24.29], [4.241, 1.463, 22.341], [10.323, 10.284, 20.628], [6.554, 10.238, 18.87], [7.674, 4.926, 18.72], [8.246, 1.466, 23.918], [10.907, 10.219, 22.815], [4.289, 3.212, 24.298], [4.122, 8.437, 20.235], [3.817, 1.454, 20.173], [6.769, 4.968, 22.528], [7.1, 3.22, 24.343], [1.847, 6.714, 24.343], [7.94, 8.823, 19.13], [9.54, 3.218, 24.283], [3.991, 4.892, 16.718], [4.241, 4.963, 22.342], [9.241, 4.922, 20.176], [1.523, 1.468, 22.533], [7.101, 6.718, 24.342], [2.881, 10.096, 20.035], [9.524, 9.846, 13.185], [5.413, 0.734, 14.821], [9.016, 1.638, 16.622], [5.184, 5.355, 14.777], [1.58, 6.683, 19.274], [2.144, 8.909, 16.375], [5.245, 1.454, 18.746], [1.488, 3.366, 18.589], [1.091, 7.527, 15.397], [4.303, 2.961, 16.081], [5.367, 8.706, 11.648], [6.932, 6.609, 15.293], [1.972, 10.09, 17.987], [3.012, 4.836, 13.125], [5.153, 1.408, 16.481], [10.499, 8.787, 14.823], [7.675, 7.92, 14.277], [6.578, -0.171, 16.922], [1.746, 6.969, 13.757], [5.466, 8.253, 15.347], [5.319, 6.391, 17.236], [2.862, 5.344, 18.615], [11.003, 8.232, 18.729], [2.35, 1.506, 18.625], [10.297, 2.467, 18.406], [10.508, 6.066, 15.972]]}, "run_times": ["melt and quench of 2 cells with the learned potential PET-MAD, 64 runs (170 atoms): 2,197 to 5,024 s each on 4 vCPUs (AMD EPYC, Intel Xeon).", "r²SCAN relaxation, 128 runs (170 atoms): 110 to 1,292 s each on 16 vCPUs (AMD EPYC, Intel Xeon).", "HSE06 single point, 4 runs (170 atoms): 473 to 808 s each on 16 vCPUs (AMD EPYC, Intel Xeon)."]}